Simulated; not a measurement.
{"step": "Mo(Cp)* → Mo* + (Cp)*", "abbreviations": {"Cp": "cyclopentadienyl, C5H5"}, "face": "tetragonal MoSi₂(112)", "about": "Part of a network of reactions for the thermal atomic layer deposition of MoSi2 on itself. The slab was cut from the crystal at rev-vdW-DF2's lattice (a = 3.215, c = 7.867 Å), and is 8.3 Å thick, with its lowest 57% of atoms held and Si outermost. In rev-vdW-DF2 it had the lowest surface energy of 19 endings of 9 low-index faces that aren't polar, each in its smallest cell, at chemical potentials midway between those of the film's equilibria with its two neighbouring solids. In rev-vdW-DF2's tests of this slab with Cl, CO and an adatom, a finer k-mesh than the energies' moved an energy of adsorption by up to 0.02 eV (1.8%), a wider cell (where the site was the same) by 0.03 eV (2.3%), and more held layers by 0.09 eV (7.4%), where the percentages are of those energies' mean size. Its outer atoms shift off their symmetric places, in patterns that lie within 0.02 eV a cell of one another. The film is taken to be this form of the crystal, though it may grow in another, or be amorphous.", "method": "Plane-wave PAW DFT in our DFT code. rev-vdW-DF2 made the structures and vibrations, from starts that learned potentials proposed, and r²SCAN+rVV10, optB88-vdW and RPBE are single points on those structures. optB88-vdW is close kin to rev-vdW-DF2, so their agreement shows little, and RPBE has no dispersion, so it binds large fragments too weakly. A star marks what is adsorbed. Each fragment is alone in its cell on a clean face, where a film that grows is crowded and rough. Energies are electronic, with no zero-point energy unless they say so. The slab is Mo24Si60, with its lowest 48 atoms held, in a cell of 1.24 nm² by 27.5 Å, with a dipole correction. Its k-mesh is 2×2 shifted for structures and 3×3 for energies, which are extrapolated from a Gaussian smearing of 0.2 eV. Each energy had a search for lower electronic states. rev-vdW-DF2's also tested for a magnet, and the other methods have spin only where it found one. Wavenumbers are with the slab held still, so by the reduced mass the stretch of a bond to one of its atoms is too low, by up to about half where that atom is much the lighter. Reactants and products are each at their lowest found, and apart, from runs that aren't among those timed here. Atoms count as bonded within 1.22 times the sum of their covalent radii plus 0.1 Å, and hollows of different stacking aren't told apart.", "search": "The learned potential PET-MAD began 64 scans, and refined the lowest. Another learned potential climbed from 32 copies of the lowest tops. DFT tried 2 of the lowest paths, and a lower one may exist. Moves between sites and conformers are taken to be faster than the step. One calculator jumped between all these structures, which is the likely cause of any warning on its trajectory's energy.", "known_errors": ["Against 15 barriers of small molecules on Ru, Rh, Ir and NiAl, derived from measurements (three are those of functionals that match molecular beams, one of them RPBE), the mean absolute error was 0.41 eV (46% of the mean size) in rev-vdW-DF2, 0.50 (55%) in r²SCAN+rVV10, 0.35 (39%) in optB88-vdW and 0.16 (18%) in RPBE. On average rev-vdW-DF2 put the 7 from the gas 0.56 eV (77%) too low, the 5 splittings on the surface 0.29 eV (31%) too low and the 3 recombinations 0.28 eV (22%) too high. In rev-vdW-DF2, 29 differences between them of over 0.2 eV (0.87 on average) were 58% off, and 86% had the right sign. So rev-vdW-DF2 missed our pass mark (0.2 eV and 25%, with differences under 50% off and 85% right in sign). RPBE met it. Trends between faces are barely tested. No measured case had a halogen, a precursor or a large ligand, or was on Mo or a silicide.", "In all 26 whole reactions that were checked against tabulated enthalpies (of metal halides, carbonyls and RuO₄), all four methods put the way from the gaseous precursor to the film too far uphill, by a mean 1.6 to 1.9 eV a molecule (47% to 57% of the mean size). Their spread doesn't show this error, and how it's shared among the steps is unknown.", "A random 162 steps were searched again on PET-MAD alone, about three times as hard and from another seed. In rev-vdW-DF2 its top was over 0.1 eV lower (about 14% of a typical barrier) in 24, and that much higher in 11. Only 10 of the lower ones were converged saddles that lead to the products, and those were at most 0.5 eV lower.", "As a test of the program alone, VASP made r²SCAN+rVV10 single points on the same structures for 1099 steps of smaller fragments without spin. Its barriers differed from our DFT code's by a mean 0.004 eV (0.6% of their mean size), and by at most 0.03."], "outcome": "The top is a saddle that was converged on DFT's forces, with a negative curvature along its mode. DFT relaxations from its two sides gave the structures before and after it. Those could stop at 0.05 eV/Å, so either may be a shelf and no true minimum.", "top_above_the_reactants_eV": {"rev-vdW-DF2": 2.95, "r²SCAN+rVV10": 3.18, "optB88-vdW": 2.81, "RPBE": 3.0, "range": "0.37 eV, 12% of their mean size (0.37 eV without RPBE)"}, "reaction_energy_eV": {"rev-vdW-DF2": 2.3, "r²SCAN+rVV10": 2.46, "optB88-vdW": 2.18, "RPBE": 2.31, "range": "0.28 eV, 12% of their mean size (0.28 eV without RPBE)", "signs": "agree"}, "rates": {"about": "By transition-state theory, at kT/h over the highest in free energy of the top and the two sides, with no tunnelling, diffusion or count of equivalent paths. Where two fragments meet, a constant is per site, and is to be multiplied by both coverages. The adsorbate's atoms vibrate harmonically on a rigid slab, with imaginary modes and those under 50 cm⁻¹ raised to that, which understates the entropy of what is loosely bound.", "°C": [200, 300, 400], "forward": {"rev-vdW-DF2_zero_point_change_to_the_top_eV": -0.09, "rev-vdW-DF2_prefactor_over_the_top_at_300_°C_per_s": "8.7e+12", "log10_rate_constant_per_s": {"rev-vdW-DF2": [-17.6, -12.2, -8.4], "r²SCAN+rVV10": [-20.1, -14.2, -10.1], "optB88-vdW": [-16.1, -11.0, -7.4], "RPBE": [-18.1, -12.6, -8.8], "range": [4.0, 3.2, 2.7], "range_without_RPBE": [4.0, 3.2, 2.7]}}, "backward": {"rev-vdW-DF2_zero_point_change_to_the_top_eV": -0.06, "rev-vdW-DF2_prefactor_over_the_top_at_300_°C_per_s": "9.0e+13", "log10_rate_constant_per_s": {"rev-vdW-DF2": [7.6, 8.8, 9.6], "r²SCAN+rVV10": [6.7, 8.1, 9.0], "optB88-vdW": [7.7, 8.9, 9.7], "RPBE": [7.2, 8.4, 9.3], "range": [1.0, 0.8, 0.7], "range_without_RPBE": [1.0, 0.8, 0.7]}}}, "in_rev-vdW-DF2": {"apart": {"Mo(Cp)*": "Mo to 2 Mo and 5 Si", "Mo*": "Mo to 2 Mo and 5 Si", "(Cp)*": "C to 1 Si (×3)"}, "along_the_path": {"before": {"eV_against_the_top_on_the_structures_mesh": -1.43, "parting_Mo1–C4_Å": 2.43, "bonded": "Mo to 2 Mo and 5 Si; C to 1 Si"}, "top": {"eV_against_the_top_on_the_structures_mesh": 0.0, "parting_Mo1–C4_Å": 2.73, "bonded": "Mo to 2 Mo and 5 Si"}, "after": {"eV_against_the_top_on_the_structures_mesh": -0.5, "parting_Mo1–C4_Å": 4.34, "bonded": "Mo to 2 Mo and 5 Si; C to 1 Si"}}, "at_the_top": {"bonds_to_the_slab_Å": {"Mo1–Si(s)": [2.46, 2.47, 2.49, 2.5, 2.52], "Mo1–Mo(s)": [3.23, 3.25]}, "own_bonds_Å": {"C2–C4": 1.41, "C4–C6": 1.45, "C6–C8": 1.38, "C2–C10": 1.43, "C8–C10": 1.44}, "bader_charge_e": -0.21, "bader_charges_e": {"Mo1": 0.14, "C2": -0.06, "C4": -0.15, "C6": -0.08, "C8": -0.04, "C10": -0.17}, "work_function_eV": {"clean": 4.58, "with_it": 4.32}, "d_band_centre_of_the_bonded_atoms_when_clean_eV": -0.28, "largest_move_of_a_slab_atom_Å": 0.4, "wavenumbers_cm-1": "99i 64 92 129 164 166 179 185 223 574 577 659 699 742 792 808 838 856 951 989 1020 1051 1095 1224 1305 1331 1386 1437 2914 3060 3110 3128 3135", "structure_Å": "Mo1 0.00 0.00 0.74; C2 -2.43 -2.29 2.26; H3 -1.89 -3.23 2.14; C4 -1.84 -1.03 2.47; H5 -0.79 -0.90 2.80; C6 -2.92 -0.08 2.72; H7 -2.79 0.96 2.99; C8 -4.12 -0.77 2.66; H9 -5.11 -0.33 2.79; C10 -3.85 -2.15 2.34; H11 -4.51 -2.98 2.61; Si(s) 0.10 0.11 -1.76; Mo(s) -0.68 2.56 -1.14; Mo(s) 2.54 -0.67 -1.14; Si(s) 1.67 1.61 -0.26; Si(s) -1.52 -1.54 -0.50; Si(s) -2.19 0.87 0.05; Si(s) 0.90 -2.21 0.11"}}, "notes_on_the_results": {"doubts": ["(Cp)* moves an atom of the slab by 1.29 Å, so it doesn't simply lie on the face as that was cut."]}, "run_times": ["a search for a fragment's poses with the learned potential PET-MAD (95 atoms): 625 s on 16 vCPUs (AMD EPYC).", "a search for a step's saddles with the learned potential PET-MAD (95 atoms): 2,300 s on 16 vCPUs (Intel Xeon).", "rev-vdW-DF2 search for a saddle and its ends in our DFT code, with the learned potential PET-MAD choosing the steps, 2 runs (95 atoms): 784 to 927 s each on 16 vCPUs (AMD EPYC, Intel Xeon).", "rev-vdW-DF2 relaxation of a slab in our DFT code (84 atoms): 23 s on 16 vCPUs (AMD EPYC).", "rev-vdW-DF2 single point on a slab in our DFT code, with a search for lower electronic states, 3 runs (84 to 95 atoms): 18 to 535 s each on 16 vCPUs (AMD EPYC, Intel Xeon).", "r²SCAN+rVV10 single point on a slab in our DFT code, with a search for lower electronic states, 2 runs (84 to 95 atoms): 123 to 178 s each on 16 vCPUs (AMD EPYC, Intel Xeon).", "optB88-vdW single point on a slab in our DFT code, with a search for lower electronic states, 2 runs (84 to 95 atoms): 34 to 68 s each on 16 vCPUs (AMD EPYC, Intel Xeon).", "RPBE single point on a slab in our DFT code, with a search for lower electronic states, 2 runs (84 to 95 atoms): 23 to 32 s each on 16 vCPUs (AMD EPYC).", "searches for saddles and their ends with a learned potential, and not DFT (95 atoms): 43 s on one shared H100.", "rev-vdW-DF2 force constants of an adsorbate by finite differences in our DFT code, 2 runs (95 atoms): 413 to 747 s each on 16 vCPUs (AMD EPYC, Intel Xeon)."]}